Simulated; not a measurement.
{"formula": "ScZr3Fe", "space_group": "Pnma", "property": "electric field gradients and quadrupole couplings", "method": {"name": "r²SCAN", "program": "dft", "known_error": "In our tests on 74 crystals, none a known magnet or with a U, 83 quadrupole couplings lay typically 10% from the measured ones, but small ones can be far off, and in four salts with nearly degenerate d orbitals Fe's Mössbauer splittings were mostly 1.6 to 3 times too large."}, "notes": ["The gradients are for atoms at rest. Vzz is the tensor's principal value of largest size. A coupling is the size of eQVzz/h, for the isotope's tabulated quadrupole moment Q (Stone, IAEA, INDC(NDS)-0833, 2021). A site's number counts its element's sites in the structure's order.", "The gradients are those of the magnetic state, whose order, uneven filling of the orbitals or slight distortion can give a site a gradient or an asymmetry that the structure's symmetry forbids. Where it makes a site's atoms differ, the largest is given. An NQR line leaves out the hyperfine field of that order, which would split it.", "The remaining notes are on the crystal's structure and ground state.", "r²SCAN puts the magnetic metals Cr, Fe and Co too low in energy beside many of their compounds, so one that has been made can seem unstable, most of all where that element is among its competing phases.", "r²SCAN can give a metal moments that are too large, or that the real one lacks, and can choose the wrong order."], "caution": "Some of these results are doubtful; see the notes after them.", "structure": {"cell": {"a": 10.549, "b": 3.246, "c": 12.478}, "sites": [["Sc", "4c", 0.1881, 0.25, 0.0109], ["Zr", "4c", 0.0411, 0.25, 0.6028], ["Zr", "4c", 0.2826, 0.25, 0.7559], ["Zr", "4c", 0.4683, 0.25, 0.3219], ["Fe", "4c", 0.1515, 0.25, 0.408]], "relaxed_in": "r²SCAN", "starting_structure": "a calculated one from the Alexandria database"}, "values": {"sites": {"Sc": {"Vzz_1e21_V_per_m2": -1.38, "asymmetry": 0.74, "Vzz_axis": "at 54° to its shortest bond (to Fe)", "isotope": "45Sc", "quadrupole_coupling_size_MHz": 7.32, "highest_NQR_line_MHz": 1.48}, "Zr1": {"Vzz_1e21_V_per_m2": -2.64, "asymmetry": 0.02, "isotope": "91Zr", "quadrupole_coupling_size_MHz": 11.2, "highest_NQR_line_MHz": 3.37}, "Zr2": {"Vzz_1e21_V_per_m2": -1.72, "asymmetry": 0.4, "isotope": "91Zr", "quadrupole_coupling_size_MHz": 7.32, "highest_NQR_line_MHz": 2.13}, "Zr3": {"Vzz_1e21_V_per_m2": 7.73, "asymmetry": 0.31, "isotope": "91Zr", "quadrupole_coupling_size_MHz": 32.9, "highest_NQR_line_MHz": 9.68}, "Fe": {"Vzz_1e21_V_per_m2": 1.92, "asymmetry": 0.91}}}, "ground_state": {"method": "r²SCAN", "program": "dft", "energy_above_hull_meV_per_atom": 132, "magnetic_order": "antiferromagnetic"}, "notes_on_the_results": {"notes": ["At Zr1, Zr2, Zr3 and Fe, a coarser mesh of k-points may change the gradient by up to a quarter, or by 0.04 × 10²¹ V/m² where it is small.", "Where the asymmetry is near 1, Vzz's sign and axis say little."]}, "run_times": {"this_property": ["r²SCAN single point with electric field gradients, 2 runs (20 atoms, spin-polarised): 2.8 min (216 k-points) and 7.5 min (480 k-points) on 16 vCPUs (Intel Xeon)."]}}